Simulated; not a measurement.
{"formula": "Au3Sn2", "space_group": "Fdd2", "property": "orbital make-up of the electronic states", "method": {"name": "r²SCAN, with Löwdin's projections of the states", "program": "our DFT code", "known_error": "In our tests on 61 crystals, our DFT code and VASP agreed within 0.05 eV on a centre and 1 point on a share nine times in ten, but another choice of orbitals often changes a share by 10 to 60% of itself, and typically moves a centre by 0.1 eV, or by 0.3 for an early metal's d and 0.7 for a metal's p."}, "notes": ["Our DFT code projects the states on free atoms' orbitals, made orthogonal by Löwdin's method, and our own script averages over energy, so counts and shares are approximate.", "A shell's centre is the mean energy of the middle 80% of its filled states, over all its element's atoms, and its marks are the means around their 10% and 90% points. Its count includes its share of the bonds, so a formally empty shell has one too.", "Energies are from the Fermi level, and states are counted down to −12 eV, or −17 for Sn 5s and Sn 5p. A shell may have gaps between its marks, so its centre is a mean and needn't be a level. Weight in a distant band can pull a mark far out, and the centre too.", "Densities of states are of both spins, and are converged to about 5%, except beside narrow peaks and in dips. Those at the Fermi level are averaged over about 0.1 eV, so beside a steep edge they take in its tail.", "The rest of the states lies in shells that aren't named, such as most elements' outer s, or in no orbital, as between the atoms. Most metals' empty p shells aren't projected on, so their neighbours' counts and shares take in part of that weight.", "These states are calculated without spin–orbit coupling, which would split Au 5d and Sn 5p."], "structure": {"cell": {"a": 8.602, "b": 14.182, "c": 6.933}, "sites": [["Au", "8a", 0, 0, 0], ["Au", "16b", 0.0247, 0.1005, 0.3868], ["Sn", "16b", 0.0625, 0.2079, 0.9268]], "relaxed_in": "r²SCAN", "starting_structure": "a calculated one from the Alexandria database"}, "values": {"filled_shells": {"Au 5d": {"electrons_per_atom": 9.7, "centre_eV": -4.79, "lower_mark_eV": -6.2, "upper_mark_eV": -3.2}, "Sn 5s": {"electrons_per_atom": 1.8, "centre_eV": -6.87, "lower_mark_eV": -9.9, "upper_mark_eV": -1.5}, "Sn 5p": {"electrons_per_atom": 2.5, "centre_eV": -3.82, "lower_mark_eV": -7.5, "upper_mark_eV": -0.6}}, "states_at_the_fermi_level_per_eV_per_atom": 0.25, "mean_states_per_eV_per_atom_in_ranges_from_the_fermi_level": {"−1.5 to 0 eV": 0.36, "−0.3 to 0 eV": 0.27, "0 to 0.3 eV": 0.33, "0 to 1.5 eV": 0.37}, "shares_at_the_fermi_level_percent": {"Sn 5p": 50, "Au 5d": 15, "Sn 5s": 10, "the rest": 24}, "states_at_the_fermi_level_per_eV_per_atom_of_its_element": {"Au 5d": 0.065, "Sn 5s": 0.065, "Sn 5p": 0.32}}, "ground_state": {"method": "r²SCAN", "program": "our DFT code", "energy_above_hull_meV_per_atom": 60, "magnetic_order": "none"}, "notes_on_the_results": {"notes": ["Within 1.5 eV of the Fermi level the density of states, per eV and atom and averaged over about 0.1 eV, is highest (0.45) at −0.55 eV. Within 1.5 eV of the Fermi level it is lowest (0.25) at −0.10 eV."]}, "run_times": {"this_property": ["Our DFT code, r²SCAN single point with density of states (10 atoms, 7×7×7 k-mesh, 13×13×13 k-mesh for the density of states): 99 s on 16 vCPUs (Intel Xeon)."]}}